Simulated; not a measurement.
{"formula": "FeCr2S4", "space_group": "C2/m", "property": "magnetic ordering temperature, exchange couplings and magnons", "method": {"name": "r²SCAN linear response, with a classical Monte Carlo", "program": "The DFT code and UppASD 6.0.2", "known_error": "On insulators it came within a fifth of the measured ordering temperature for 10 of 16 in our first test, but within a quarter for only 3 of 11 in a second, where it gave 0.5 to 5 times the measured one."}, "notes": ["These values belong to the calculated collinear order, which may well not be the real one, and another order would have others.", "The spins are turned slightly, with all the electrons free to relax, and the energy is mapped on E = −Σ J e·e over pairs of unit vectors, so a positive J favours parallel spins.", "The response is on a k-mesh of 270 points, with 82 empty bands and a smearing of 0.05 eV.", "The Curie–Weiss temperature is much rougher than an ordering temperature, and can have the wrong sign where couplings compete.", "An element's sites are numbered as they come in the structure.", "The remaining notes are on the crystal's structure and ground state.", "A real form can lie above another if it is made at high pressure or temperature. DFT can also misrank two forms, as r²SCAN puts rutile above anatase, and hcp Co above bcc.", "r²SCAN's large moments can open a gap in a chalcogenide or pnictide of Fe, Co or Ni that is really a metal, as FeSe is, though a real gap may also be over twice as wide.", "r²SCAN can choose the wrong magnetic order, or give one to a crystal that really has none."], "caution": "The crystal's structure or ground state is in some doubt; see the notes after the results.", "values": {"curie_temperature_K": null}, "structure": {"cell": {"a": 12.849, "b": 3.458, "c": 6.03, "beta": 118.29}, "sites": [["Fe", "2a", 0, 0, 0], ["Cr", "4i", 0.2609, 0, 0.2715], ["S", "4i", 0.1299, 0, 0.4519], ["S", "4i", 0.366, 0, 0.0291]], "relaxed_in": "r²SCAN", "starting_structure": "a calculated one from the Materials Project"}, "ground_state": {"method": "r²SCAN", "program": "dft", "energy_above_hull_meV_per_atom": 30, "magnetic_order": "ferrimagnetic", "kind_of_order_is_decided_in_this_method": false}, "notes_on_the_results": {"notes": ["Since this calculation closes the gap, none of the figures below is given as a value.", "In this calculation it is a metal, although the ground state has a gap, so what follows are a metal's couplings and may be far from the insulator's. Its spins are Fe 3.84 and Cr 2.92 μB, with what they induce around them. The moments on S1 (0.12 μB) and S2 (0.13 μB) count as induced, and not as spins.", "The chief couplings in meV, each with the first atom's number of such neighbours and how their spins lie: Fe–Cr −36.5 (2 at 2.95 Å, opposed), −11.2 (4 at 4.35 Å, opposed), −12.4 (4 at 4.46 Å, opposed), −1.8 (4 at 4.55 Å, opposed); Cr–Cr +1.9 (2 at 3.38 Å, parallel), +2.4 (2 at 3.46 Å, parallel), +3.2 (2 at 3.59 Å, parallel); Fe–Fe +19.2 (2 at 3.46 Å, parallel).", "All of one atom's couplings add up to: Fe +215, Cr +100 meV. In such a sum each counts as positive where it favours this order. The model fades them out between 7 and 14 Å, and each sum is of the faded ones, though the chief couplings are given whole. In the model, parallel spins lie 119 meV per spin above this order, with the structure held.", "In the model this order is stable against every small turn, so no spiral, canting or other order lies lower.", "In a classical Monte Carlo (UppASD) it orders at 427 K, against 584 K in mean field. The Curie–Weiss temperature is −394 K. In a ferrimagnet the Curie–Weiss temperature describes only the susceptibility far above the transition, and says little about the transition itself.", "Magnons, by UppASD's linear spin-wave theory without anisotropy: their band is 130 meV wide, and the stiffness D of ħω = Dq² is 974 meV Å², the geometric mean of three principal values that run from 780 to 1300. That is an exchange stiffness A of 6.6 pJ/m. The higher magnons would be broadened by the electrons' spin flips.", "The remaining notes are on the crystal's structure and ground state.", "The crystal lies 30 meV per atom above another structure of this formula, a measured one (COD 9012149) in space group Fd-3m.", "The magnetic order is undecided, since the lowest states are too close to rank with confidence.", "The gap depends on the order: in r²SCAN and on the same k-points, another state, with opposed spins and no net moment, has a gap of 0.50 eV."]}, "run_times": {"this_property": ["r²SCAN single point (7 atoms, 135 k-points, spin-polarised, light settings): 15 s on 4 vCPUs (AMD EPYC).", "r²SCAN single point with exchange couplings (7 atoms, 270 k-points, spin-polarised): 4.3 min on 16 vCPUs (AMD EPYC).", "UppASD, classical Heisenberg Monte Carlo temperature scan with the model's ground state and spin waves (3 spins and 447 couplings per cell, supercells of some thousands of spins): 29 s on 16 vCPUs (AMD EPYC).", "Together these used 78 vCPU-minutes."]}}